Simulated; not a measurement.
{"formula": "Cu4NiSe4", "space_group": "I-42m", "property": "Bader charges", "method": {"name": "r²SCAN, with Bader's analysis of the density", "program": "our DFT code", "known_error": "In our tests on over 100 crystals, our DFT code's and VASP's mean charges of an element differed by 0.01 e in the median, and by about 0.3 e at most, in perchlorates, where our DFT code's match a calculation with all the electrons."}, "notes": ["A Bader charge is not an oxidation state: in a salt it's usually smaller, and in an alloy it also counts how the atoms share the space.", "Our own script averages the atoms' charges, and gives any maximum of the density on a bond between two like atoms of a non-metal or metalloid to those atoms.", "Electrons between the atoms, as in an electride, count as an atom's unless the density has a maximum there.", "The remaining notes are on the crystal's structure and ground state.", "r²SCAN can give a metal moments that are too large, or that the real one lacks, and can choose the wrong order."], "caution": "The crystal's structure or ground state is in some doubt; see the notes after the results.", "structure": {"cell": {"a": 5.506, "c": 11.111}, "sites": [["Cu", "4c", 0, 0.5, 0], ["Cu", "4e", 0, 0, 0.2424], ["Ni", "2a", 0, 0, 0], ["Se", "8i", 0.2464, 0.2464, 0.3755]], "relaxed_in": "r²SCAN", "starting_structure": "a calculated one from the Alexandria database"}, "values": {"mean_charges_e": {"Cu": 0.46, "Ni": 0.44, "Se": -0.57}, "mean_basin_volumes_Å3": {"Cu": 13.9, "Ni": 12.2, "Se": 25.2}}, "ground_state": {"method": "r²SCAN", "program": "our DFT code", "energy_above_hull_meV_per_atom": 48, "magnetic_order": "antiferromagnetic"}, "notes_on_the_results": {"notes": ["The remaining notes are on the crystal's structure and ground state.", "In its magnetic order, a distortion shifts atoms by up to 0.01 Å, which is averaged out in the structure that is given."]}, "run_times": {"this_property": ["Our DFT code, r²SCAN single point with Bader charges (18 atoms, 300 k-points, spin-polarised): 1.9 min on 16 vCPUs (AMD EPYC)."]}}